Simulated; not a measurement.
{"formula": "Rb2BaSrBr6", "space_group": "P2_1/c", "property": "orbital make-up of the electronic states", "method": {"name": "r²SCAN+rVV10, with Löwdin's projections of the states", "program": "our DFT code", "known_error": "In our tests on 61 crystals, our DFT code and VASP agreed within 0.05 eV on a centre and 1 point on a share nine times in ten, but another choice of orbitals often changes a share by 10 to 60% of itself, and typically moves a centre by 0.1 eV, or by 0.3 for an early metal's d and 0.7 for a metal's p."}, "notes": ["Our DFT code projects the states on free atoms' orbitals, made orthogonal by Löwdin's method, and our own script averages over energy, so counts and shares are approximate.", "A shell's centre is the mean energy of the middle 80% of its filled states, over all its element's atoms, and its marks are the means around their 10% and 90% points. Its count includes its share of the bonds, so a formally empty shell has one too.", "Energies are from the valence-band top, and states are counted down to −17 eV. A shell may have gaps between its marks, so its centre is a mean and needn't be a level. Weight in a distant band can pull a mark far out, and the centre too.", "The shares of the highest filled and the lowest empty state are means over any states that are degenerate with them. Those within 0.3 eV can differ, since a flatter band nearby can outweigh that state.", "The empty d shells of Ba and Sr are projected on for the shares, and not for the counts.", "The d shells of Ba and Sr are wide enough to take in part of the neighbours' states, so their weight in the filled states can be too high.", "These states are calculated without spin–orbit coupling, which would split Ba 5p, Br 4p and Rb 4p.", "The remaining notes are on the crystal's structure and ground state.", "The gap of a halide in r²SCAN+rVV10 is typically 25 to 35% too narrow, by our tests."], "caution": "Some of these results are doubtful; see the notes after them.", "values": {"filled_shells": {"Rb 4p": {"electrons_per_atom": 6.0, "centre_eV": -8.75, "lower_mark_eV": -8.8, "upper_mark_eV": -8.7}, "Ba 5p": {"electrons_per_atom": 6.0, "centre_eV": -10.73, "lower_mark_eV": -11.5, "upper_mark_eV": -10.7}, "Br 4p": {"electrons_per_atom": 5.8, "centre_eV": -0.64, "lower_mark_eV": -1.3, "upper_mark_eV": -0.1}}, "shares_within_0.3_eV_of_the_valence_band_top_percent": {"Br 4p": 98, "Ba 5d": 1, "the rest": 1}, "shares_within_0.3_eV_of_the_conduction_band_bottom_percent": {"Br 4p": 2, "Ba 5d": 2, "Sr 4d": 1, "the rest": 96}, "shares_of_the_highest_filled_state_percent": {"Br 4p": 99, "the rest": 1}, "shares_of_the_lowest_empty_state_percent": {"Ba 5d": 1, "the rest": 99}}, "structure": {"cell": {"a": 7.895, "b": 8.618, "c": 13.97, "beta": 124.15}, "sites": [["Rb", "4e", 0.2848, 0.0871, 0.7509], ["Ba", "2a", 0, 0, 0], ["Sr", "2d", 0.5, 0, 0.5], ["Br", "4e", 0.1271, 0.0471, 0.2576], ["Br", "4e", 0.2517, 0.6851, 0.0635], ["Br", "4e", 0.3921, 0.1984, 0.0661]], "relaxed_in": "r²SCAN+rVV10", "starting_structure": "a calculated one from the Alexandria database"}, "ground_state": {"method": "r²SCAN+rVV10", "program": "our DFT code", "energy_above_hull_meV_per_atom": 50, "magnetic_order": "none"}, "notes_on_the_results": {"notes": ["The highest energy at which Rb 4p holds most of the states is −8.69 eV, and the next band begins 7.05 eV above that. The highest energy at which Ba 5p holds most of the states is −10.69 eV, and the next band begins 1.90 eV above that.", "The rest of the states lies in shells that aren't named, such as most elements' outer s, or in no orbital, as between the atoms. At the conduction-band bottom it is so large that the named shells are a poor description. Most metals' empty p shells aren't projected on, so their neighbours' counts and shares take in part of that weight."]}, "run_times": {"this_property": ["Our DFT code, r²SCAN+rVV10 single point with density of states, 2 runs (20 atoms, 36 k-points, 245-point k-mesh for the density of states): 94 s to 2.1 min each on 16 vCPUs (Intel Xeon).", "Of these, the runs added for the analysis of the shells (methods run: r²SCAN+rVV10) used 34 vCPU-minutes.", "Of these, the runs added for the analysis of the band edges (methods run: r²SCAN+rVV10) used 25 vCPU-minutes.", "A calculation may also rest on runs that weren't added for it."]}}